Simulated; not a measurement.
{"material": "Pmc2₁ AlGaN₂(010) on Im-3m Nb(100)", "what": "A dielectric film's permittivity, and the inverse capacitance of its ideal interface, calculated in r²SCAN+rVV10", "check_against_measurements": "The interface capacitance from this method failed its check against measurements, so it is only an ideal, abrupt interface's and shouldn't be taken for a real device's. On six measured capacitors it did worse than guessing, being about 60 m²/F too low for two of amorphous Al₂O₃, for which sapphire stood in, and from 7 too low to 9 too high for the others. The permittivities were far better than guessing, but also missed the bars that were set beforehand: the static one through a few crystals with soft modes, and the electronic one narrowly.", "cell": {"method": "Both lattices are from r²SCAN+rVV10 in VASP, and the electrode is strained to fit the film. This is the pair's smallest fit, whose faces needn't be those that would grow. The learned potential PET-MAD, with D3's dispersion, relaxed 32 placings and chose the endings and how the two lie. r²SCAN+rVV10 in our DFT code then relaxed the stack to 0.01 eV/Å, within any symmetry that it nearly had, and with the electrode's last 3 Å held where that potential left it. The DFT runs have no spin. It wasn't searched for unstable modes, and nothing tests whether the two would react.", "film": {"bulk_lattice_lengths_A": [3.141, 5.435, 5.088], "atoms": 64, "thickness_between_outer_atoms_A": 20.2, "plane_at_the_interface_before_relaxing": "2 N and 2 Ga"}, "electrode": {"bulk_lattice_lengths_A": [3.294, 3.294, 3.294], "atoms": 18, "thickness_between_outer_atoms_A": 8.4, "plane_at_the_interface_before_relaxing": "3 Nb", "strain_in_the_plane": "+3.0% and −4.6%"}, "shortest_distance_across": "2.37 Å, from the electrode's Nb to the film's N"}, "warnings": ["The film is one ordered cell that stands in for an alloy, and its face is named on that cell's axes."], "with_frozen_ions": {"method": "r²SCAN+rVV10, with electrons and then holes drawn in by a charged sheet over the film. The ions are frozen.", "program": "our DFT code", "no_value": "The gate changed the filling of the film's own levels by more than our limit, which is 2% of the added carriers, with both electrons and holes. That says nothing of a real stack's leakage, since this functional's gaps are too narrow and the levels may belong to the film's cut faces."}, "bulk_crystal": {"method": "The dielectric response of the film's bulk crystal in r²SCAN+rVV10, along the film's normal, at 0 K and in a fixed cell", "program": "our DFT code", "known_error": "Against measurements, the electronic value was 5% too high on average (41 crystals). The static one was a median of 5% off (43), but up to 60% too high where a mode is soft, and over three times too high in rutile.", "pressure_at_this_lattice_GPa": -0.4, "static_permittivity": 8.62, "electronic_permittivity": 4.74}, "structure": {"about": "As relaxed above. The first 64 atoms are the film's.", "cell_in_the_plane_A": [[3.141, 0.0], [0.0, 10.175]], "symbols": "Ga N Al N N Al N Ga Ga N Al N N Al N Ga Ga N Al N N Al N Ga Ga N Al N N Al N Ga Ga N Al N N Al N Ga Ga N Al N N Al N Ga Ga N Al N N Al N Ga Ga N Al N N Al N Ga Nb Nb Nb Nb Nb Nb Nb Nb Nb Nb Nb Nb Nb Nb Nb Nb Nb Nb", "positions_A": "3.14 0.15 35.47; 0.00 1.94 35.67; 1.57 2.52 34.92; 1.57 4.41 34.80; 1.57 1.89 33.07; 1.57 0.01 32.99; 3.14 4.50 32.15; 3.14 2.53 32.15; 0.00 0.00 30.30; 0.00 1.96 30.27; 1.57 2.54 29.40; 1.57 4.43 29.37; 1.57 1.88 27.63; 1.57 -0.01 27.61; 0.00 4.50 26.72; 0.00 2.54 26.70; 0.00 0.00 24.89; 0.00 1.95 24.84; 1.57 2.54 23.96; 1.57 4.43 23.93; 1.57 1.88 22.19; 1.57 -0.01 22.21; 0.00 4.50 21.27; 0.00 2.54 21.25; 3.14 0.01 19.53; 0.00 1.97 19.38; 1.57 2.55 18.46; 1.57 4.43 18.44; 1.57 1.81 16.74; 1.57 -0.07 16.95; 3.14 4.75 15.60; 3.14 1.63 15.51; 3.14 5.24 35.47; 0.00 7.03 35.67; 1.57 7.60 34.92; 1.57 9.50 34.81; 1.57 6.98 33.07; 1.57 5.09 32.99; 3.14 9.58 32.16; 3.14 7.62 32.15; 0.00 5.09 30.29; 0.00 7.04 30.28; 1.57 7.62 29.41; 1.57 9.52 29.37; 1.57 6.97 27.64; 1.57 5.08 27.60; 0.00 9.58 26.74; 0.00 7.63 26.70; 0.00 5.08 24.86; 0.00 7.04 24.85; 1.57 7.62 23.98; 1.57 9.51 23.97; 1.57 6.97 22.21; 1.57 5.08 22.15; 0.00 9.58 21.36; 0.00 7.62 21.27; 3.14 5.07 19.41; 0.00 7.02 19.42; 1.57 7.60 18.55; 1.57 9.48 18.66; 1.57 7.04 16.75; 1.57 5.14 16.70; 0.00 9.66 16.01; 0.00 7.71 15.70; 0.00 4.81 6.00; 1.57 6.51 7.51; 0.00 4.81 9.16; 1.57 6.54 10.87; 0.00 4.73 12.38; 1.57 6.15 14.07; 0.00 1.42 6.00; 1.57 3.12 7.51; 0.00 1.42 9.19; 1.57 3.07 10.90; 0.00 1.43 12.63; 1.57 3.46 14.40; 0.00 8.20 6.00; 1.57 9.90 7.51; 0.00 8.22 9.16; 1.57 9.89 10.89; 0.00 8.13 12.53; 1.57 9.78 14.09"}, "run_times": ["structure search with the learned potential PET-MAD and D3 (82 atoms): 114 s on 16 vCPUs (AMD EPYC).", "r²SCAN+rVV10 relaxation of the stack in our DFT code (82 atoms): 280 s on 16 vCPUs (AMD EPYC).", "r²SCAN+rVV10 gating of the stack with frozen ions in our DFT code, 2 runs (82 atoms): 312 to 362 s each on 16 vCPUs (AMD EPYC).", "r²SCAN+rVV10 dielectric response of the bulk crystal in our DFT code (8 atoms): 27 s on 16 vCPUs (AMD EPYC)."]}